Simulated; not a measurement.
{"formula": "KLiPbO2", "space_group": "C2/m", "property": "band gap", "method": {"name": "HSE06, without phonons or spin–orbit coupling, but for the values that name the coupling", "program": "dft", "known_error": "In our tests on 150 semiconductors to which it gave 1 to 4 eV, HSE06 missed the measured gap by 0.3 eV on average, and was up to about 1 eV too narrow in ionic ones."}, "notes": ["HSE06's band edges were sought on its k-mesh, at points where the ground state's bands lie at or near their edges, and where its own levels pointed to a narrower gap. So a place that symmetry doesn't fix is usually taken from those bands, and is only rough.", "The change that spin–orbit coupling makes to the gap is from HSE06 made self-consistent with it.", "Coordinates of k are in the reciprocal axes of the conventional cell."], "structure": {"cell": {"a": 13.669, "b": 3.4, "c": 9.639, "beta": 129.32}, "sites": [["K", "4i", -0.0095, 0, 0.1613], ["Li", "4i", 0.2514, 0, 0.9167], ["Pb", "4i", 0.3078, 0, 0.3598], ["O", "4i", 0.3294, 0, 0.8005], ["O", "4i", 0.3373, 0, 0.1664]], "relaxed_in": "r²SCAN+rVV10", "starting_structure": "a calculated one, made by putting other elements into a structure from the Materials Project or the Crystallography Open Database and relaxing it with the learned potential PET-OMat"}, "values": {"band_gap_eV": 3.34, "gap_type": "indirect", "valence_top_at": "near k = (1, 0.3, 0)", "conduction_bottom_at": "Γ", "least_direct_gap_eV": 3.57, "least_direct_gap_at": "near k = (0, 0.54, 0)", "band_gap_with_spin_orbit_eV": 3.32, "least_direct_gap_with_spin_orbit_eV": 3.55}, "ground_state": {"method": "r²SCAN+rVV10", "program": "dft", "energy_above_hull_meV_per_atom": 27, "band_gap_eV": 2.65, "band_gap_with_spin_orbit_eV": 2.63, "magnetic_order": "none"}, "run_times": {"this_property": ["HSE06 single point with band energies, 2 runs (10 atoms): 17 s (24 k-points, bands at 2 k-points) and 34 s (81 k-points, bands at 9 k-points) on 16 vCPUs (Intel Xeon).", "HSE06+SOC single point with band energies (10 atoms, 24 k-points, bands at 2 k-points): 78 s on 16 vCPUs (Intel Xeon).", "Together these used 34 vCPU-minutes."]}}